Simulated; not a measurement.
{"formula": "Sr2Sb2O2Te3", "space_group": "C2/m", "property": "Mössbauer parameters", "of": {"nucleus": "121Sb"}, "method": {"name": "r²SCAN+rVV10", "program": "dft", "known_error": "In our tests its isomer shifts missed 16 measured ones by 0.5 mm/s on average, and its quadrupole couplings missed 83 measured ones of various elements, three of them Sb's, by 10% in the median."}, "notes": ["The parameters are for atoms at rest. Velocities are for the γ ray of 37.13 keV. The coupling is eQVzz, for the ground level's tabulated quadrupole moment Q of −543 mb (Stone, IAEA, INDC(NDS)-0833, 2021).", "The isomer shift is against InSb, from the density at the nucleus by a straight line that is fitted to the measured shifts of 16 sites. In our tests that line put InSb itself at +0.47 mm/s, and not at zero. How well it ranks similar crystals hasn't been tested.", "Spin–orbit coupling is left out, which can move the gradients at and beside Sb and Te. In our tests it moved some heavy elements' by next to nothing, and Bi's in Bi₂Se₃ by over half.", "The remaining notes are on the crystal's structure and ground state.", "Without spin–orbit coupling, a narrow gap in r²SCAN+rVV10 of a compound of Sb, Te, Hg or Tl can be too wide as well as too narrow."], "values": {"sites": {"Sb": {"isomer_shift_mm_per_s": -5.1, "quadrupole_coupling_mm_per_s": 4.9, "Vzz_1e21_V_per_m2": -11.2, "asymmetry": 0.33, "Vzz_axis": "towards a neighbouring O"}}}, "structure": {"cell": {"a": 13.977, "b": 4.225, "c": 9.596, "beta": 121.16}, "sites": [["Sr", "4i", 0.1167, 0, 0.4064], ["Sb", "4i", 0.3103, 0, 0.8535], ["O", "4i", 0.3122, 0, 0.6483], ["Te", "2a", 0, 0, 0], ["Te", "4i", 0.3706, 0, 0.2849]], "relaxed_in": "r²SCAN+rVV10", "starting_structure": "a guess, made by putting other elements into another crystal's structure, and relaxing or resizing it with learned potentials"}, "ground_state": {"method": "r²SCAN+rVV10", "program": "dft", "energy_above_hull_meV_per_atom": 0, "magnetic_order": "none"}, "notes_on_the_results": {"notes": ["By Löwdin's projections, Sb's valence shell holds 1.80 s and 2.42 p electrons, of which the p orbital along the axis of Vzz holds 0.73 electrons, and the two across it 0.84 each on average. These counts move charge from anions to cations, so they compare only between sites with like neighbours, and to about 0.03 electron. In our tests an imbalance of under 0.2 electron followed the gradient poorly. In a few test crystals an s electron was worth about −19 mm/s of shift, and a p electron +1."]}, "run_times": {"this_property": ["r²SCAN+rVV10 single point with electric field gradients (9 atoms, 189 k-points): 10 s on 16 vCPUs (AMD EPYC).", "r²SCAN+rVV10 single point (9 atoms, 189 k-points): 11 s on 16 vCPUs (AMD EPYC).", "Together these used 5.6 vCPU-minutes."]}}